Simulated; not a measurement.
{"formula": "MgV4Ir5", "space_group": "P4/mmm", "property": "Bader charges", "method": {"name": "r²SCAN, with Bader's analysis of the density", "program": "our DFT code", "known_error": "In our tests on over 100 crystals, our DFT code's and VASP's mean charges of an element differed by 0.01 e in the median, and by about 0.3 e at most, in perchlorates, where our DFT code's match a calculation with all the electrons."}, "notes": ["Sites are numbered by element in the order of the structure's list, and are given only where an element's atoms differ by 0.05 e or more.", "A Bader charge is not an oxidation state: in a salt it's usually smaller, and in an alloy it also counts how the atoms share the space.", "Our own script averages the atoms' charges, and gives any maximum of the density on a bond between two like atoms of a non-metal or metalloid to those atoms.", "Electrons between the atoms, as in an electride, count as an atom's unless the density has a maximum there.", "The values leave out spin–orbit coupling.", "The remaining notes are on the crystal's structure and ground state.", "r²SCAN can give a metal moments that are too large, or that the real one lacks, and can choose the wrong order."], "caution": "The crystal's structure or ground state is in some doubt; see the notes after the results.", "values": {"mean_charges_e": {"Mg": 1.59, "V": 1.26, "Ir": -1.33}, "charges_of_unlike_sites_e": {"Ir1": -1.24, "Ir2": -1.48, "Ir3": -1.22}, "mean_basin_volumes_Å3": {"Mg": 5.1, "V": 8.9, "Ir": 19.9}}, "structure": {"cell": {"a": 2.806, "c": 17.842}, "sites": [["Mg", "1a", 0, 0, 0], ["V", "2g", 0, 0, 0.1997], ["V", "2g", 0, 0, 0.4003], ["Ir", "1d", 0.5, 0.5, 0.5], ["Ir", "2h", 0.5, 0.5, 0.1091], ["Ir", "2h", 0.5, 0.5, 0.3024]], "relaxed_in": "r²SCAN", "starting_structure": "a calculated one from the Alexandria database"}, "ground_state": {"method": "r²SCAN", "program": "our DFT code", "energy_above_hull_meV_per_atom": 40, "magnetic_order": "ferrimagnetic", "kind_of_order_is_decided_in_this_method": false}, "notes_on_the_results": {"notes": ["The remaining notes are on the crystal's structure and ground state.", "The magnetic order is undecided, since the lowest states are too close to rank with confidence."]}, "run_times": {"this_property": ["Our DFT code, r²SCAN single point with Bader charges (10 atoms, 1,024 k-points, spin-polarised): 80 s on 16 vCPUs (AMD EPYC)."]}}